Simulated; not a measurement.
{"subject": "Diffusion of one W adatom on Al(111) with Cr in a quarter of its top layer", "series": ["Adatoms on Al(111) with Cr in a quarter of its top layer, in which the adatom changes", "W adatoms on Al(111), with a solute in a quarter of its top layer, in which the solute changes"], "substrate": "The cell has Al₆₀Cr₄ and one adatom, in 11.35 × 11.35 Å at 60°, and is 22.5 Å high. It was cut from the fcc crystal (a = 4.014 Å in PBEsol), with close-packed rows along x, and its lowest 32 atoms are held. The added element's arrangement is a chosen model, p(2×2), and wasn't compared with others, such as mixed, clustered or misfitted ones. In PBEsol the slab's moments of over 0.3 μB are all parallel. The clean slab was relaxed in each semilocal method, also from one random shake, which found nothing lower by over 0.02 eV. No other reconstruction was tried, whatever the real face does.", "method": {"PBEsol": "Plane-wave PAW in the DFT code, with a cutoff of 420 eV (the middle of a smooth one), 3 × 3 k-points centred on Γ, Gaussian smearing of 0.15 eV extrapolated to zero, and a dipole correction. Spin is collinear, with a free moment. Each site and saddle is converged to 0.03 eV/Å on DFT's own forces, and each saddle's DFT curvature along its path is negative or nearly zero, unless a doubt says otherwise. Forces had an SCF tolerance of 1e-6 eV an atom, which is looser than the default. Each energy had the default, and the program's search for lower electronic states. In a magnetic slab that search keeps the order of the slab's moments.", "r²SCAN+rVV10": "Converged in the same way at its own lattice constant (-0.6%), with a cutoff of 510 eV. Its points began at PBEsol's, and it had no search of its own for other sites or paths.", "RPBE": "Converged in the same way at its own lattice constant (+1.3%), with a cutoff of 420 eV. Its points began at PBEsol's, and it had no search of its own for other sites or paths.", "search": "The learned potential PET-OMat-S v1.0.0, corrected to this case's 40 PBEsol points, proposed the structures. From 9 unlike places it found 1 site and traced 3 paths between sites, and 2 exchanges with one surface atom, of which DFT followed the lowest if it came within about 0.6 eV of the hops. Every energy here is DFT's, but which sites a saddle joins, and the stability of each point in other directions, rest on that corrected potential.", "left_out": "The energies have no zero-point or thermal part, and no spin–orbit coupling. The cell is neutral, and the surface has no defects but those named."}, "known_errors": ["No measurement on a strained, capped, alloyed or partly covered metal was compared. Against 87 measured barriers on flat faces, mostly of metals, r²SCAN+rVV10's median error is 26% (0.08 eV), more often too high than too low, which misses our mark of 20%. Between cases that share an adatom or a substrate and differ by over 0.1 eV, it has the right order in 169 of 186 pairs, with a mean error of 47% of the mean difference. The measurements have errors too, and those of different laboratories sometimes differ severalfold. On the 67 that all three have, the median errors are 25% in r²SCAN+rVV10, 26% in PBEsol and 19% in RPBE.", "Against 26 measured adsorption energies of metal atoms, nearly all on metals, r²SCAN+rVV10's median error is 26% (0.53 eV; always guessing the measured median gives 15%), and it binds too strongly in 21. That misses our mark of 10%.", "A harder search from other starts, begun on another potential, was made for 24 random cases of this sort. It changed none of 31 barriers by over 0.03 eV, and 2 more had a value in only one of the searches. Rearranged structures are only met by chance, and it met one over 0.1 eV below the usual search's lowest in 1 of those cases. In one its lowest site was 1.6 eV (20%) higher.", "In 15 random cases on flat metals, two more layers with a finer k-mesh and more vacuum changed barriers by a mean of 0.01 eV (2% of their mean size) and at most 0.03 eV, and adsorption energies by a mean of 0.04 eV (1% or less of their mean size) and at most 0.14 eV. In 1 case the larger cell gave no barrier. In one more the two cells' lowest sites were unlike structures, 2.8 eV apart.", "In 11 random cases on flat metals, a wider cell changed barriers by a mean of 0.01 eV (3% of their mean size) and at most 0.07 eV, and adsorption energies by a mean of 0.04 eV (1% of their mean size) and at most 0.11 eV. In one more the two cells' lowest sites were unlike structures, 1.1 eV apart."], "meanings": "An adsorption energy is from the clean slab and the free atom, and is negative where the atom binds. A barrier for hopping is the highest saddle on the lowest route that was found from the adatom's lowest site to a copy of it, less that site's energy. A structure counts as rearranged, and not as a site, if an atom of the slab has left its place, or if the adatom lies over 2 Å below where it would touch the slab from above (by covalent radii). In an exchange the adatom takes a surface atom's place, and that atom becomes the adatom. Its barrier also counts from the lowest site.", "doubts": ["Some of these results are doubtful; see the notes after them."], "energies_eV": {"barrier for hopping, in the easiest direction": {"PBEsol": 3.015, "r²SCAN+rVV10": 1.667, "RPBE": 2.186}, "barrier for exchange with a surface atom": {"PBEsol": 0.527, "r²SCAN+rVV10": 0.498, "RPBE": 0.565}, "adsorption energy": {"PBEsol": -6.734, "r²SCAN+rVV10": -4.772, "RPBE": -5.114}, "adsorption energy in the rearranged structure": {"PBEsol": -7.533}}, "agreement_between_methods": ["The barrier for hopping spans 1.348 eV among these 3 methods, or 59% of their mean size.", "The adsorption energy spans 1.962 eV among these 3 methods, or 35% of their mean size.", "Of the easiest hop and exchange, exchange is lower in PBEsol, r²SCAN+rVV10 and RPBE.", "They agree on the sign of each energy that more than one of them gives."], "rates_per_second": {"about": "At 25, 100, 250 and 400 °C, for crossing one copy of that saddle from the site that its barrier counts from, by transition-state theory with no tunnelling or recrossing. The prefactors haven't been checked against measurements, and an error of 0.1 eV in a barrier changes a rate 49-fold at 25 °C and 5.6-fold at 400 °C.", "hopping, in the easiest direction": {"prefactor": "6.2e12, 7.8e12, 1.1e13, 1.4e13 (assumed to be kT/h, so these rates may be tenfold off or more)", "PBEsol": "6.7e-39, 1.5e-28, 9.8e-17, 3.8e-10", "r²SCAN+rVV10": "4.1e-16, 2.4e-10, 9.5e-4, 4.6e0", "RPBE": "7.0e-25, 2.3e-17, 9.5e-9, 6.0e-4", "fastest_over_slowest": "6.1e22, 1.6e18, 9.7e12, 1.2e10"}, "exchange with a surface atom": {"prefactor": "6.2e12, 7.8e12, 1.1e13, 1.4e13 (assumed to be kT/h, so these rates may be tenfold off or more)", "PBEsol": "7.7e3, 5.9e5, 9.1e7, 1.6e9", "r²SCAN+rVV10": "2.4e4, 1.5e6, 1.7e8, 2.6e9", "RPBE": "1.7e3, 1.8e5, 3.9e7, 8.3e8", "fastest_over_slowest": "14, 8, 4.4, 3.2"}}, "routes_in_PBEsol": {"barrier for hopping, in the easiest direction": "Routes of this height span the whole plane. On the corrected potential one of them has 2 moves, of 1.2 and 4.5 Å, and advances by (2.8, 4.9) Å.", "barrier for exchange with a surface atom": "On the corrected potential the Al atom that is pushed out ends 3.8 Å from where the adatom was."}, "sites_and_saddles_in_PBEsol": {"lowest site": {"nearest_neighbours_A": "1 Cr at 2.17", "height_over_the_clean_slab's_outermost_atom_A": 0.87, "most_displaced_atom_of_the_slab": "Cr, by 0.99 Å, with its neighbours 1 W at 2.17 Å", "adatom's_Bader_charge_e": -1.78, "adatom's_Hirshfeld_moment_muB_along_the_top_layer's": 0.32, "change_in_the_work_function_eV": -0.07, "atoms_around_the_adatom_A": "W 0.00 0.00 0.00; Cr 0.00 -1.61 -1.46; Al -1.55 2.00 -0.65; Al 1.55 2.00 -0.65; Al 0.00 0.73 -2.63; Al 2.54 -0.69 -0.83; Al -2.54 -0.69 -0.83; Al 1.51 -3.43 -0.69; Al -1.51 -3.43 -0.69; Al 1.56 -1.50 -3.31; Al -1.56 -1.50 -3.31"}, "saddle of the hop": {"energy_over_the_lowest_site_eV": 3.015, "place": "an hcp hollow (above an atom of the second layer)", "nearest_neighbours_A": "1 Al at 2.44, 2 Al at 2.45", "height_over_the_clean_slab's_outermost_atom_A": 1.69, "most_displaced_atom_of_the_slab": "Al, by 0.16 Å", "adatom's_Bader_charge_e": -1.77, "adatom's_Hirshfeld_moment_muB_along_the_top_layer's": -0.5, "change_in_the_work_function_eV": -0.28, "adatom's_rough_share_of_the_motion_along_the_path": 0.47, "atoms_around_the_adatom_A": "W 0.00 0.00 0.00; Al 1.51 0.85 -1.72; Al -1.57 0.83 -1.68; Al -0.05 -1.79 -1.67; Cr -0.04 3.26 -1.84; Cr 2.82 -1.68 -1.84; Cr -2.92 -1.70 -1.86; Al -0.04 -0.04 -4.00"}, "saddle of the exchange": {"energy_over_the_lowest_site_eV": 0.527, "nearest_neighbours_A": "1 Cr at 2.17", "height_over_the_clean_slab's_outermost_atom_A": 0.35, "most_displaced_atom_of_the_slab": "Cr, by 1.45 Å, with its neighbours 1 W at 2.17 Å", "adatom's_Hirshfeld_moment_muB_along_the_top_layer's": 0.14, "change_in_the_work_function_eV": -0.01, "adatom's_rough_share_of_the_motion_along_the_path": 0.38, "atoms_around_the_adatom_A": "W 0.00 0.00 0.00; Cr 1.15 1.48 -1.08; Al -1.30 -2.20 -0.22; Al -1.14 -0.23 -2.40; Al 1.67 -2.12 -0.15; Al -2.69 0.48 -0.16; Al -0.97 2.80 -0.37; Al 1.63 -0.41 -2.58; Al 3.22 0.51 -0.17; Al 0.00 2.32 -2.92; Al 0.18 -2.76 -2.66; Al 1.93 3.42 0.10"}, "end of the exchange": {"nearest_neighbours_A": "1 Al at 2.56, 1 Al at 2.60, 1 Cr at 2.60, 1 Al at 2.66, 1 Al at 2.69, 1 Al at 2.70, 1 Al at 2.72, 1 Al at 2.80, 1 Al at 2.83", "height_over_the_clean_slab's_outermost_atom_A": -0.26, "most_displaced_atom_of_the_slab": "Al, by 2.23 Å, with its neighbours 1 Cr at 2.45, 1 W at 2.56 Å", "place": "in the place of the atom that it pushed out", "adatom's_Bader_charge_e": -2.44, "adatom's_Hirshfeld_moment_muB_along_the_top_layer's": -0.22, "change_in_the_work_function_eV": -0.04, "atoms_around_the_adatom_A": "W 0.00 0.00 0.00; Al -0.85 -1.52 1.88; Al -0.14 1.52 -2.10; Cr 1.30 2.25 0.00; Al 1.31 -0.99 -2.09; Al 2.67 -0.17 0.33; Al -1.49 -1.03 -2.01; Al -1.49 2.25 0.29; Al 1.20 -2.52 0.22; Al -2.82 -0.19 0.24; Cr -1.63 -2.84 -0.03; Al 2.73 1.46 -2.04; Al -2.96 1.47 -2.05; Al -0.13 -3.48 -2.06"}}, "clean_surface": {"work_function_eV": {"PBEsol": 4.18, "r²SCAN+rVV10": 4.22, "RPBE": 4.02}, "top_layer's_d_band_centre_from_the_Fermi_level_eV": {"PBEsol": {"Cr": 0.24}}, "largest_Hirshfeld_moment_of_an_atom_muB": {"PBEsol": 2.78, "r²SCAN+rVV10": 3.46, "RPBE": 3.16}}, "free_atom": {"moment_muB": {"PBEsol": 6.0, "r²SCAN+rVV10": 6.0, "RPBE": 6.0}, "note": "Each is that method's lowest state, while the real atom has 4 unpaired electrons (by ASE's table)."}, "notes_on_the_results": {"doubts": ["The search met a structure in which the atom has gone beneath the surface, or displaced or reacted with its atoms, and which is 0.80 eV lower in PBEsol. So any barriers are those of a metastable adatom. In PBEsol that structure is the exchange's end.", "At the lowest site one of the slab's atoms has moved by 1.0 Å, so the adatom is partly embedded or the surface has buckled under it."]}, "run_times": ["r²SCAN+rVV10 relaxation of a bulk metal in the DFT code (1 atoms): 7 s on 8 vCPUs (AMD EPYC).", "r²SCAN+rVV10 relaxation of a clean slab (64 atoms): 192 s on 16 vCPUs (AMD EPYC).", "PBEsol relaxation of a bulk metal in the DFT code (1 atoms): 5 s on 8 vCPUs (AMD EPYC).", "PBEsol relaxation of a clean slab, 2 runs (64 atoms): 19 s each on one H100.", "search for sites and paths on the learned potential PET-OMat-S v1.0.0 (65 atoms): 93 s on 8 vCPUs (Intel Xeon).", "PBEsol single points that steer the search in the DFT code, 8 runs (65 atoms): 14 to 23 s each on one H100.", "search for sites and paths on the learned potential PET-OMat-S v1.0.0, corrected to the DFT points so far, 5 runs (65 atoms): 122 to 336 s each on 8 vCPUs (AMD EPYC, Intel Xeon).", "PBEsol points that settle a minimum, and its search for lower states, in the DFT code, 3 runs (65 atoms): 30 to 34 s each on one H100.", "PBEsol points that settle a saddle, and its search for lower states, in the DFT code, 3 runs (65 atoms): 36 to 78 s each on one H100.", "PBEsol single point of a clean slab, with the search for lower states, in the DFT code (64 atoms): 32 s on one H100.", "PBEsol states of a free atom in the DFT code (1 atoms): 13 s on 8 vCPUs (AMD EPYC).", "r²SCAN+rVV10 single point of a clean slab, with the search for lower states, in the DFT code (64 atoms): 27 s on one H100.", "r²SCAN+rVV10 states of a free atom in the DFT code (1 atoms): 32 s on 8 vCPUs (AMD EPYC).", "r²SCAN+rVV10 points that settle a minimum, and its search for lower states, in the DFT code (65 atoms): 70 s on one H100.", "r²SCAN+rVV10 points that settle a saddle, and its search for lower states, in the DFT code, 2 runs (65 atoms): 59 to 82 s each on one H100.", "RPBE relaxation of a bulk metal in the DFT code (1 atoms): 6 s on 8 vCPUs (AMD EPYC).", "RPBE relaxation of a clean slab, 2 runs (64 atoms): 17 to 20 s each on one H100.", "RPBE single point of a clean slab, with the search for lower states, in the DFT code (64 atoms): 20 s on one H100.", "RPBE states of a free atom in the DFT code (1 atoms): 13 s on 8 vCPUs (AMD EPYC).", "RPBE points that settle a minimum, and its search for lower states, in the DFT code (65 atoms): 37 s on one H100.", "RPBE points that settle a saddle, and its search for lower states, in the DFT code, 2 runs (65 atoms): 45 to 48 s each on one H100."]}